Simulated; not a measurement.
{"formula": "LaYNi2Si2", "space_group": "P-3m1", "property": "relaxed structure and formation energy", "method": {"name": "r²SCAN", "program": "dft", "known_error": "On alloys and other crystals with few anions or none in our tests, it missed measured formation enthalpies by 0.05 eV per atom and volumes by 1.5% on average. Its competing phases and elements may have used any of our builds. Put on one zero, their energies agreed within 0.13 meV per atom in nine of ten, but about one magnetic run in fifty ended in another state."}, "notes": ["A learned potential took the relaxation's first steps, and DFT finished it. No distortion of lower symmetry was looked for, except any that an order of spins or orbitals brings, so the crystal may be unstable against one.", "The hull is built from a list of measured and predicted phases of these elements, in the same method. Most of those were relaxed by a learned potential and then loosely by DFT, which in a few left the potential's cell as it was.", "In our tests the cohesive energies of 22 transition metals missed by 0.4 eV per atom on average, and a compound carries its elements' errors in proportion.", "The states at the Fermi level are averaged over about 0.1 eV.", "Our list of phases has no other structure of this formula, so none was compared."], "structure": {"cell": {"a": 3.99, "c": 8.398}, "sites": [["La", "1a", 0, 0, 0], ["Y", "1b", 0, 0, 0.5], ["Ni", "2d", "1/3", "2/3", 0.264], ["Si", "2d", "1/3", "2/3", 0.7365]], "relaxed_in": "r²SCAN", "before_relaxation": {"source": "a calculated one from the Alexandria database", "space_group": "P-3m1", "cell": {"a": 4.015, "c": 8.333}, "sites": [["La", "1a", 0, 0, 0], ["Y", "1b", 0, 0, 0.5], ["Ni", "2d", "1/3", "2/3", 0.265], ["Si", "2d", "1/3", "2/3", 0.7376]]}}, "values": {"formation_energy_eV_per_atom": -0.772, "energy_above_hull_meV_per_atom": 27, "cohesive_energy_eV_per_atom": 5.22, "band_gap_eV": 0.0, "states_at_fermi_level_per_eV_per_atom": 0.81, "unenhanced_sommerfeld_coefficient_mJ_per_K2_per_mol_of_atoms": 1.92, "density_g_per_cm3": 5.76, "volume_Å3_per_atom": 19.3, "magnetic_order": "none", "dimensions_of_bonding": 3, "is_polar": false, "nearest_neighbours_Å": {"Ni–Si": 2.3, "Y–Ni": 3.04, "La–Si": 3.19}, "neighbours": {"La": "6 Si at 3.19 Å, 6 Ni at 3.20 Å and 6 La at 3.99 Å", "Y": "6 Ni at 3.04 Å and 6 Si at 3.04 Å", "Ni": "3 Si at 2.30 Å, 3 Y at 3.04 Å and 3 La at 3.20 Å", "Si": "3 Ni at 2.30 Å, 3 Y at 3.04 Å and 3 La at 3.19 Å"}, "shortest_distances_of_other_pairs_Å": {"Y–Y": 3.99, "Ni–Ni": 3.99, "Si–Si": 3.99}, "lowest_mixture_of_other_formulas": [{"formula": "LaNiSi", "space_group": "P2_13", "share_of_atoms": 0.5, "formation_energy_eV_per_atom": -0.76, "structure_is_from": "Alexandria"}, {"formula": "YNiSi", "space_group": "I4_1md", "share_of_atoms": 0.5, "formation_energy_eV_per_atom": -0.839, "structure_is_by_analogy": true}], "energy_above_that_mixture_meV_per_atom": 27}, "notes_on_the_results": {"notes": ["The formation energy is relative to double hcp La, hcp Y (ferromagnetic in r²SCAN, unlike the real metal; the moments lower that metal by about 40 meV per Y atom), ferromagnetic fcc Ni and diamond Si.", "No lower state came from starting with parallel or opposed spins."]}, "run_times": {"relaxation_and_ground_state": ["The learned potential PET-OMat, first guess at the structure, which DFT may not use (6 atoms): 11 s on 4 vCPUs (AMD EPYC).", "r²SCAN single point, 14 runs: from 8 s (6 atoms, 375 k-points, light settings) to 35 s (12 atoms, 225 k-points, spin-polarised, light settings) on 4 vCPUs (AMD EPYC), summing to 3.4 min.", "r²SCAN single point, 4 runs (12 atoms, 250 k-points, spin-polarised, light settings): 12 to 18 s each on 16 vCPUs (AMD EPYC), summing to 60 s.", "r²SCAN relaxation (6 atoms, 450 k-points, 6 steps): 23 s on 4 vCPUs (AMD EPYC).", "r²SCAN single point with band energies (6 atoms, 450 k-points, bands at 202 k-points): 19 s on 4 vCPUs (AMD EPYC).", "Together these used 33 vCPU-minutes."]}}